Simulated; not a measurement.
{"formula": "TlTiO(PO4)", "space_group": "Pna2_1", "property": "the electronic and static permittivities, Born charges and optical vibrations at Γ", "method": {"name": "the dielectric response, starting from the crystal as relaxed in BLYP", "program": "our DFT code", "run_in": "BLYP", "as_run": ["Our DFT code calculated the response to a field and the vibrations at Γ by perturbation theory in BLYP, for the relaxed crystal."], "by_quantity": ["birefringence: BLYP, of the electrons alone, at long wavelengths; in size", "refractive index: BLYP, of the electrons alone, at long wavelengths"], "in_general": "Perturbation theory gives the electronic permittivity and, except in most magnets, the Born charges. Where it can't take the ground state's functional, another stands in. Harmonic vibrations give the ions' part. Against measurements, r²SCAN's electronic permittivity was typically 5% off (HSE06's 2%), at worst 31% high or 66% low, and the top frequency 3%. Across 120 crystals, r²SCAN's static permittivity was typically 4% off below 20, and 21% above. Our DFT code gives the electrons' response and force constants. A repeat uses VASP. Our own scripts take slopes where runs give only forces or Berry phases, impose symmetry and sum rules, find the modes, and apply Gonze and Lee's formulas."}, "notes": ["Our DFT code calculated the response to a field and the vibrations at Γ by perturbation theory in BLYP, for the relaxed crystal."], "structure": {"cell": {"a": 13.266, "b": 6.642, "c": 10.786}, "sites": [["Tl", "4a", 0.1012, 0.1982, 0], ["Tl", "4a", 0.1161, 0.7902, 0.2464], ["Ti", "4a", 0.1305, 0.4988, 0.5777], ["Ti", "4a", 0.2454, 0.7667, 0.8274], ["P", "4a", 0.0009, 0.3386, 0.319], ["P", "4a", 0.1808, 0.0046, 0.568], ["O", "4a", 0.0151, 0.5385, 0.6959], ["O", "4a", 0.0154, 0.485, 0.429], ["O", "4a", 0.0945, 0.7964, 0.8414], ["O", "4a", 0.0976, 0.2087, 0.2995], ["O", "4a", 0.1158, 0.1946, 0.595], ["O", "4a", 0.1161, 0.8158, 0.538], ["O", "4a", 0.2226, 0.4581, 0.4388], ["O", "4a", 0.2221, 0.5494, 0.6916], ["O", "4a", 0.2504, 0.4612, 0.1827], ["O", "4a", 0.2487, 0.5468, 0.9538]], "relaxed_in": "BLYP", "starting_structure": "a measured one from the Crystallography Open Database"}, "values": {"electronic_permittivity": 4.31, "static_permittivity": 25.0, "refractive_index": 2.076, "birefringence": 0.06, "lowest_optical_vibration_at_Γ_in_cm⁻¹": 23, "highest_vibration_at_Γ_without_the_longitudinal_shift_in_cm⁻¹": 1028, "highest_vibration_at_Γ_with_the_longitudinal_shift_in_cm⁻¹": 1040}, "notes_on_the_results": {"notes": ["Electronic permittivity ε∞, with the ions held: 4.19 along a, 4.29 along b and 4.44 along c, with a mean of 4.31. Well below the gap and above the vibrations, the mean gives a refractive index of 2.076, and the birefringence is 0.060.", "Born charges in e, as means over directions, with their range over an element's sites: Tl +1.78, Ti +5.58 to +5.87, P +4.31 to +4.44, O −2.79 to −2.14.", "Static permittivity, with the ions free and the cell held: 20.7 along a, 22.7 along b and 31.8 along c, with a mean of 25.0. Of the 20.7 that the ions add to the mean, 1.50 comes from the vibration at 67 cm⁻¹ (kinetic energy 53% Tl, 26% O and 12% Ti). The lowest vibration that adds 0.1 or more is at 27 cm⁻¹ (88% Tl), and adds 1.10. The polar vibrations' mean frequency, weighted by what each adds and taken over inverse squares, is 70 cm⁻¹.", "Optical vibrations at Γ, without the longitudinal shift, run from 23 to 1028 cm⁻¹, and number 189. The lowest one's kinetic energy is 98% Tl, and the highest one's 63% O and 35% P. With the field that a long polar wave brings, the highest frequency in any direction is 1040 cm⁻¹."]}, "run_times": {"this_calculation": ["Our DFT code, BLYP DFPT Γ-point phonons, permittivity and Born charges with their ground state (64 atoms, 16 k-points, further k-points of its own for the field's response): 11 min on 16 vCPUs (Intel Xeon)."]}}